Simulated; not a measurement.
{"formula": "VO2F", "space_group": "Cc", "property": "refractive index and optical absorption", "method": {"name": "r²SCAN by independent particles, moved to HSE06's gap, without excitons, local fields, phonons or spin–orbit coupling", "program": "dft", "known_error": "In our tests on 54 crystals with direct gaps over 1.2 eV, it missed the refractive index measured below the gap by 3% on average, while Abbe numbers were about a quarter too high, and absorption near the edge was often only half the measured."}, "notes": ["The onsets share the error of HSE06's gap. In our tests on 25 oxides of early transition metals to which it gave 2 to 4 eV, HSE06 missed the measured gap, mostly an edge of absorption, by 0.4 eV on average, and was usually too wide.", "Coordinates of k are in the reciprocal axes of the conventional cell.", "The remaining notes are on the crystal's structure and ground state.", "In our tests on thirteen oxides of pentavalent V, the gap in r²SCAN was from 13% narrower than the measured one to 30% wider, and more often wider."], "caution": "The crystal's structure or ground state is in some doubt; see the notes after the results.", "values": {"refractive_index_at_long_wavelengths": 2.16, "electronic_permittivity": 4.68, "refractive_index_at_589_nm": 2.27, "refractive_index_at_589_nm_by_polarisation": {"along b": 2.18, "at 4° from a": 2.18, "nearly perpendicular to the ab plane": 2.43}, "birefringence_at_long_wavelengths": 0.233, "birefringence_at_589_nm": 0.255, "abbe_number": 15, "onset_of_direct_absorption_at_1_per_μm_eV": 3.57, "onset_above_band_gap_eV": 0.23, "onset_of_direct_absorption_at_10_per_μm_eV": 4.01, "direct_absorption_at_589_nm_per_μm": 0, "efficiency_of_an_ideal_solar_cell_0.5_μm_thick_by_direct_absorption_percent": 1.2}, "structure": {"cell": {"a": 17.428, "b": 5.133, "c": 7.384, "beta": 115.52}, "sites": [["V", "4a", 0, 0.0055, 0], ["V", "4a", 0.1668, 0.4562, 0.1582], ["V", "4a", 0.3336, 0.0397, 0.8312], ["O", "4a", 0.0091, 0.0838, 0.2179], ["O", "4a", 0.0957, 0.2394, 0.0161], ["O", "4a", 0.1716, 0.4098, 0.3778], ["O", "4a", 0.2543, 0.244, 0.7541], ["O", "4a", 0.3416, 0.0632, 0.5482], ["O", "4a", 0.422, 0.2781, 0.9224], ["F", "4a", 0.089, 0.2559, 0.5936], ["F", "4a", 0.2644, 0.2666, 0.185], ["F", "4a", 0.4322, 0.2272, 0.3511]], "relaxed_in": "r²SCAN", "starting_structure": "a calculated one from the Materials Project"}, "ground_state": {"method": "r²SCAN", "program": "dft", "energy_above_hull_meV_per_atom": 32, "magnetic_order": "none"}, "notes_on_the_results": {"notes": ["Every transition is moved up by 1.18 eV, which makes the least direct gap 3.36 eV, as in HSE06. That is also its band gap, to within 0.02 eV.", "The transition across r²SCAN's least direct gap, at a point near k = (1, 0.07, 0), is forbidden or nearly so: its Kane energy 2|p|²/m is under 0.01 eV. The first transition at that point whose mean Kane energy is 1 eV or more lies 1.58 eV higher.", "Some polarisation reaches 1 per μm at 3.48 eV, and at 3.64 eV all of them do, a spread of 0.16 eV. The first polarisation lies at 5° from a and the last along b, 90° apart.", "Up to 10 eV, the mean ε₂, smoothed by 0.1 eV, has peaks of 7.1 at 4.8 eV, 7.8 at 5.6 eV and 4.1 at 8.7 eV.", "The remaining notes are on the crystal's structure and ground state.", "Another structure of this formula, one from the Materials Project in space group Cc too but with its atoms arranged differently, lies 29 meV per atom below the crystal."]}, "run_times": {"this_property": ["HSE06 single point with band energies (24 atoms, 36 k-points, bands at 6 k-points): 65 s on 16 vCPUs (Intel Xeon).", "r²SCAN single point with independent-particle optics (24 atoms, 60 k-points, 30-point k-mesh for the optics, 193 bands, k·p interpolation between the k-points): 2.5 min on 4 vCPUs (Intel Xeon).", "r²SCAN single point with independent-particle optics (24 atoms, 60 k-points, 1 k-point for the optics, 64 empty bands): 95 s on 4 vCPUs (Intel Xeon).", "Together these used 34 vCPU-minutes."]}}